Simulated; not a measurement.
{"formula": "U6Fe16Si7C", "space_group": "Fm-3m", "property": "orbital make-up of the electronic states", "method": {"name": "r²SCAN, with Löwdin's projections of the states", "program": "our DFT code", "known_error": "In our tests on 61 crystals, our DFT code and VASP agreed within 0.05 eV on a centre and 1 point on a share nine times in ten, but another choice of orbitals often changes a share by 10 to 60% of itself, and typically moves a centre by 0.1 eV, or by 0.3 for an early metal's d and 0.7 for a metal's p."}, "notes": ["Our DFT code projects the states on free atoms' orbitals, made orthogonal by Löwdin's method, and our own script averages over energy, so counts and shares are approximate.", "A shell's centre is the mean energy of the middle 80% of its filled states, over all its element's atoms, and its marks are the means around their 10% and 90% points. Its count includes its share of the bonds, so a formally empty shell has one too.", "Energies are from the Fermi level, and states are counted down to −12 eV, or −17 for U 6d, Si 3p and C 2p. A shell may have gaps between its marks, so its centre is a mean and needn't be a level. Weight in a distant band can pull a mark far out, and the centre too.", "In reality the 5f states of U are much changed by spin–orbit coupling and by correlation, which are left out, so their figures are only a rough guide.", "Densities of states are of both spins, and are converged to about 5%, except beside narrow peaks and in dips. Those at the Fermi level are averaged over about 0.1 eV, so beside a steep edge they take in its tail.", "The rest of the states lies in shells that aren't named, such as most elements' outer s, or in no orbital, as between the atoms. Most metals' empty p shells aren't projected on, so their neighbours' counts and shares take in part of that weight.", "The d shell of U is wide enough to take in part of the neighbours' states, so its weight in the filled states and at the Fermi level can be too high.", "The remaining notes are on the crystal's structure and ground state.", "r²SCAN puts the magnetic metals Cr, Fe and Co too low in energy beside many of their compounds, so one that has been made can seem unstable, most of all where that element is among its competing phases.", "A partly filled 5f shell has several states in r²SCAN, and a calculation can end in one that is up to 0.1 eV per atom above the lowest, with another gap and another ranking of the magnetic orders. In our tests, r²SCAN's volumes for metals with moments on uranium ran from 4% too small to 7% too large.", "DFT can miss strong correlation in the 5f bands of uranium, so the real states at the Fermi level may be quite different.", "r²SCAN can give a metal moments that are too large, or that the real one lacks, and can choose the wrong order."], "caution": "The crystal's structure or ground state is in some doubt; see the notes after the results.", "values": {"filled_shells": {"U 6d": {"electrons_per_atom": 3.3, "centre_eV": null, "lower_mark_eV": null, "upper_mark_eV": -0.6}, "U 5f": {"electrons_per_atom": 2.8, "centre_eV": -0.98, "lower_mark_eV": -2.9, "upper_mark_eV": -0.2}, "Fe 3d": {"electrons_per_atom": 6.7, "centre_eV": -2.62, "lower_mark_eV": -4.6, "upper_mark_eV": -0.7}, "Si 3p": {"electrons_per_atom": 3.0, "centre_eV": -3.77, "lower_mark_eV": null, "upper_mark_eV": -0.9}, "C 2p": {"electrons_per_atom": 2.9, "centre_eV": -2.53, "lower_mark_eV": -4.0, "upper_mark_eV": -1.3}}, "states_at_the_fermi_level_per_eV_per_atom": 0.87, "mean_states_per_eV_per_atom_in_ranges_from_the_fermi_level": {"−1.5 to 0 eV": 1.08, "−0.3 to 0 eV": 1.07, "0 to 0.3 eV": 1.01, "0 to 1.5 eV": 1.36}, "shares_at_the_fermi_level_percent": {"Fe 3d": 47, "U 5f": 28, "U 6d": 10, "Si 3p": 8, "C 2p": 1, "the rest": 6}, "states_at_the_fermi_level_per_eV_per_atom_of_its_element": {"U 6d": 0.43, "U 5f": 1.23, "Fe 3d": 0.76, "Si 3p": 0.29, "C 2p": 0.22}}, "structure": {"cell": {"a": 11.907}, "sites": [["U", "24e", 0.289, 0, 0], ["Fe", "32f", 0.1237, 0.1237, 0.1237], ["Fe", "32f", 0.3254, 0.3254, 0.3254], ["Si", "4a", 0, 0, 0], ["Si", "24d", 0, 0.25, 0.25], ["C", "4b", 0.5, 0.5, 0.5]], "relaxed_in": "r²SCAN", "starting_structure": "a calculated one from the Materials Project"}, "ground_state": {"method": "r²SCAN", "program": "our DFT code", "energy_above_hull_meV_per_atom": 50, "magnetic_order": "ferrimagnetic"}, "notes_on_the_results": {"notes": ["Part of U 6d lies far down, among the s bands, which pull its lower mark down to −7.9 eV, and can pull its centre too, which comes out at −3.05 eV, so neither is given as a value.", "Part of Si 3p lies far down, among the s bands, which pull its lower mark down to −5.9 eV, so that isn't given as a value.", "Within 1.5 eV of the Fermi level the density of states, per eV and atom and averaged over about 0.1 eV, is highest (1.96) at +1.25 eV. Within 1.5 eV of the Fermi level it is lowest (0.83) at −1.15 eV.", "The remaining notes are on the crystal's structure and ground state.", "The ground state's moments on uranium are the spins alone, without the orbital moments that spin–orbit coupling brings. The real moments on uranium, and their order, may be quite different, and in many such metals they vanish.", "Spin–orbit coupling takes the ground state's density of states at the Fermi level from 0.87 to 1.06 per eV per atom. So large a change may come from a sharp peak, and is then unreliable."]}, "run_times": {"this_property": ["Our DFT code, r²SCAN single point with density of states (30 atoms, 5×5×5 k-mesh, 10×10×10 k-mesh for the density of states, spin-polarised): 4.8 min on 16 vCPUs (AMD EPYC)."]}}